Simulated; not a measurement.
{"formula": "V2W2Al", "space_group": "C2/m", "property": "magnetic moments under pressure", "method": {"name": "r²SCAN, from cells of slightly less and more volume with the shape and atoms relaxed, at 0 K", "program": "dft", "known_error": "In our tests of r²SCAN on three strongly magnetic metals, the net moment's fall with pressure was within 12% of the measured one in two of them, but three times too small in YFe₂, and in 29 crystals whose d ln m/d ln V was 1 or more, another meta-GGA found no magnetic order in half, and typically differed by a factor of two in the rest."}, "notes": ["The values leave out spin–orbit coupling."], "caution": "The crystal's structure or ground state is in some doubt; see the notes after the results.", "values": {"log_moment_slope_with_log_volume": null, "hydrostatic_bulk_modulus_GPa": 201}, "structure": {"cell": {"a": 12.879, "b": 4.343, "c": 2.66, "beta": 98.3}, "sites": [["V", "4i", 0.3994, 0, 0.5794], ["W", "4i", 0.1989, 0, 0.798], ["Al", "2a", 0, 0, 0]], "relaxed_in": "r²SCAN", "starting_structure": "a calculated one from the Alexandria database"}, "ground_state": {"method": "r²SCAN", "program": "dft", "energy_above_hull_meV_per_atom": 90, "magnetic_order": "antiferromagnetic", "kind_of_order_is_decided_in_this_method": false}, "notes_on_the_results": {"notes": ["With 2% less and more volume (steps of 0.02 in ln V), and the shape and atoms relaxed, in the same magnetic order, the pressure changes by +4.26 and −3.77 GPa, which is a bulk modulus of 201 GPa. Each 1% of volume changes a by 0.33%, b by 0.34% and c by 0.33%, and the angles too.", "The moments are lost when squeezed, so no slope is given. From the squeezed cell to the stretched one, the integral of the spin density's size is 0.000, 0.180 and 0.293 μB per atom.", "The remaining notes are on the crystal's structure and ground state.", "The magnetic order is undecided, since the lowest states are too close to rank with confidence. Only some starts reach its moments, and DFT often gives such a metal moments that the real one lacks, so this one's may not be real."]}, "run_times": {"this_property": ["r²SCAN relaxation in a fixed cell, 11 runs (10 atoms, 588 k-points, spin-polarised): from 55 s (3 steps) to 2.3 min (4 steps) on 16 vCPUs (Intel Xeon), summing to 16 min."]}}